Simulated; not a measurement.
{"formula": "Y2NiCu3Al4", "space_group": "P-4m2", "property": "relaxed structure and formation energy", "method": {"name": "r²SCAN", "program": "dft", "known_error": "On alloys and other crystals with few anions or none in our tests, it missed measured formation enthalpies by 0.05 eV per atom and volumes by 1.5% on average. Its competing phases and elements may have used any of our builds. Put on one zero, their energies agreed within 0.13 meV per atom in nine of ten, but about one magnetic run in fifty ended in another state."}, "notes": ["A learned potential took the relaxation's first steps, and DFT finished it. No distortion of lower symmetry was looked for, except any that an order of spins or orbitals brings, so the crystal may be unstable against one.", "The hull is built from a list of measured and predicted phases of these elements, in the same method. Most of those were relaxed by a learned potential and then loosely by DFT, which in a few left the potential's cell as it was.", "In our tests the cohesive energies of 22 transition metals missed by 0.4 eV per atom on average, and a compound carries its elements' errors in proportion.", "The states at the Fermi level are averaged over about 0.1 eV.", "A label such as Cu1 counts that element's sites, in the structure's order.", "The formation energy is relative to hcp Y (ferromagnetic in r²SCAN, unlike the real metal; the moments lower that metal by about 40 meV per Y atom), ferromagnetic fcc Ni, fcc Cu and fcc Al.", "Our list of phases has no other structure of this formula, so none was compared."], "structure": {"cell": {"a": 4.114, "c": 9.978}, "sites": [["Y", "2g", 0, 0.5, 0.2431], ["Ni", "1a", 0, 0, 0], ["Cu", "1b", 0.5, 0.5, 0], ["Cu", "2g", 0, 0.5, 0.6368], ["Al", "1c", 0.5, 0.5, 0.5], ["Al", "1d", 0, 0, 0.5], ["Al", "2g", 0, 0.5, 0.8786]], "relaxed_in": "r²SCAN", "before_relaxation": {"source": "a calculated one from the Alexandria database", "space_group": "P-4m2", "cell": {"a": 4.119, "c": 10.148}, "sites": [["Y", "2g", 0, 0.5, 0.2435], ["Ni", "1a", 0, 0, 0], ["Cu", "1b", 0.5, 0.5, 0], ["Cu", "2g", 0, 0.5, 0.6379], ["Al", "1c", 0.5, 0.5, 0.5], ["Al", "1d", 0, 0, 0.5], ["Al", "2g", 0, 0.5, 0.8773]]}}, "values": {"formation_energy_eV_per_atom": -0.477, "energy_above_hull_meV_per_atom": 62, "cohesive_energy_eV_per_atom": 4.37, "band_gap_eV": 0.0, "states_at_fermi_level_per_eV_per_atom": 0.52, "unenhanced_sommerfeld_coefficient_mJ_per_K2_per_mol_of_atoms": 1.23, "density_g_per_cm3": 5.26, "volume_Å3_per_atom": 16.89, "magnetic_order": "none", "dimensions_of_bonding": 3, "is_polar": false, "nearest_neighbours_Å": {"Cu–Al": 2.39, "Ni–Al": 2.39, "Y–Cu": 3.15}, "neighbours": {"Y": "6 Cu (4 at 3.15 and 2 at 3.18 Å), 8 Al (4 at 3.15 and 4 at 3.29 Å) and 2 Ni at 3.18 Å", "Ni": "4 Al at 2.39 Å, 4 Cu at 2.91 Å and 4 Y at 3.18 Å [distorted cuboctahedron]", "Cu1": "4 Al at 2.39 Å, 4 Ni at 2.91 Å and 4 Y at 3.18 Å [distorted cuboctahedron]", "Cu2": "5 Al (1 at 2.41 and 4 at 2.47 Å) and 4 Y at 3.15 Å", "Al1 and Al2": "4 Cu at 2.47 Å, 4 Al at 2.91 Å and 4 Y at 3.29 Å [distorted cuboctahedron]", "Al3": "2 Ni at 2.39 Å, 3 Cu (2 at 2.39 and 1 at 2.41 Å) and 4 Y at 3.15 Å"}, "shortest_distances_of_other_pairs_Å": {"Cu–Cu": 3.99}, "lowest_mixture_of_other_formulas": [{"formula": "YCu3Al2", "space_group": "Cmmm", "share_of_atoms": 0.6, "formation_energy_eV_per_atom": -0.445, "structure_is_by_analogy": true}, {"formula": "YNiAl2", "space_group": "Cmcm", "share_of_atoms": 0.4, "formation_energy_eV_per_atom": -0.681, "structure_is_from": "the Materials Project"}], "energy_above_that_mixture_meV_per_atom": 62}, "notes_on_the_results": {"notes": ["No lower state came from starting with parallel or opposed spins."]}, "run_times": {"relaxation_and_ground_state": ["The learned potential PET-OMat, first guess at the structure, which DFT may not use (10 atoms): 9 s on 4 vCPUs (Intel Xeon).", "r²SCAN single point, 10 runs: from 8 s (10 atoms, 256 k-points, light settings) to 46 s (20 atoms, 98 k-points, spin-polarised, light settings) on 4 vCPUs, summing to 3.3 min.", "r²SCAN single point (20 atoms, 128 k-points, spin-polarised, light settings): 28 s on 16 vCPUs (Intel Xeon).", "r²SCAN relaxation (10 atoms, 256 k-points, 6 steps): 7 s on 16 vCPUs (AMD EPYC).", "r²SCAN single point with band energies (10 atoms, 256 k-points, bands at 144 k-points): 11 s on 16 vCPUs (AMD EPYC).", "Together these used 26 vCPU-minutes."]}}